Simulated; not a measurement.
{"formula": "La3Sb2Se", "space_group": "P-3m1", "property": "plasma frequency and Fermi velocity", "method": {"name": "r²SCAN+rVV10", "program": "The DFT code and BoltzTraP2 26.3.1", "known_error": "In our tests on 28 metals, its plasma frequencies missed the measured ones by 13% in the median and were mostly too high, most of all in the magnets Fe and FeSn, at 1.7 and 2.6 times the measured."}, "notes": ["BoltzTraP2 interpolated the bands from 119 irreducible k-points. The sums over the Fermi surface are at 300 K, without spin–orbit coupling. The plasma frequency is Drude's, unscreened. All electrons are taken to have one mean free path λ, which isn't calculated. Correlations that make electrons heavier are left out."], "caution": "The crystal's structure or ground state is in some doubt; see the notes after the results.", "structure": {"cell": {"a": 4.522, "c": 11.019}, "sites": [["La", "1a", 0, 0, 0], ["La", "2d", "1/3", "2/3", 0.3424], ["Sb", "2d", "1/3", "2/3", 0.8258], ["Se", "1b", 0, 0, 0.5]], "relaxed_in": "r²SCAN+rVV10", "starting_structure": "a calculated one from the Open Quantum Materials Database"}, "values": {"plasma_frequency_eV": 3.15, "rms_fermi_velocity_1e5_m_per_s": 6.05, "resistivity_times_mean_free_path_1e-16_ohm_m2": 30.7, "lowest_plasma_frequency_eV": 2.6, "highest_plasma_frequency_eV": 3.4, "resistivity_times_mean_free_path_along_best_axis_1e-16_ohm_m2": 26.7, "resistivity_times_mean_free_path_along_worst_axis_1e-16_ohm_m2": 44.2}, "ground_state": {"method": "r²SCAN+rVV10", "program": "dft", "energy_above_hull_meV_per_atom": 6, "magnetic_order": "none"}, "notes_on_the_results": {"notes": ["The plasma frequency is 3.40 eV in the ab plane and 2.60 along c, with a root mean square of 3.15. On their own k-mesh, these sums have 0.34 states per eV and atom at the Fermi level.", "The resistivity times λ is 26.7 × 10⁻¹⁶ Ω m² in the ab plane and 44.2 along c, with a harmonic mean of 30.7.", "The remaining notes are on the crystal's structure and ground state.", "Another structure of this formula, one from Alexandria in space group Fddd, lies 6 meV per atom below the crystal."]}, "run_times": {"this_property": ["r²SCAN+rVV10 single point with band energies (6 atoms, 243 k-points, bands at 58 k-points): 14 s on 4 vCPUs (AMD EPYC).", "r²SCAN+rVV10 single point with band energies, 2 runs (6 atoms, 243 k-points): 8 s (bands at 119 k-points) and 11 s (bands at 320 k-points) on 16 vCPUs.", "BoltzTraP2, band interpolation and Boltzmann transport, 2 runs (6 atoms, 2 bands): 3 s (58 irreducible k-points) and 3 s (119 irreducible k-points) on 4 vCPUs (AMD EPYC).", "Together these used 6.4 vCPU-minutes."]}}